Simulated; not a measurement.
{"formula": "Ca4Ag2Ga", "space_group": "R-3m", "property": "orbital make-up of the electronic states", "method": {"name": "r²SCAN, with Löwdin's projections of the states", "program": "our DFT code", "known_error": "In our tests on 61 crystals, our DFT code and VASP agreed within 0.05 eV on a centre and 1 point on a share nine times in ten, but another choice of orbitals often changes a share by 10 to 60% of itself, and typically moves a centre by 0.1 eV, or by 0.3 for an early metal's d and 0.7 for a metal's p."}, "notes": ["Our DFT code projects the states on free atoms' orbitals, made orthogonal by Löwdin's method, and our own script averages over energy, so counts and shares are approximate.", "A shell's centre is the mean energy of the middle 80% of its filled states, over all its element's atoms, and its marks are the means around their 10% and 90% points. Its count includes its share of the bonds, so a formally empty shell has one too.", "Energies are from the Fermi level, and states are counted down to −12 eV, or −17 for Ga 4s and Ga 4p. A shell may have gaps between its marks, so its centre is a mean and needn't be a level. Weight in a distant band can pull a mark far out, and the centre too.", "Densities of states are of both spins, and are converged to about 5%, except beside narrow peaks and in dips. Those at the Fermi level are averaged over about 0.1 eV, so beside a steep edge they take in its tail.", "The rest of the states lies in shells that aren't named, such as most elements' outer s, or in no orbital, as between the atoms. Most metals' empty p shells aren't projected on, so their neighbours' counts and shares take in part of that weight.", "The empty d shell of Ca is projected on for the shares, and not for the counts.", "The d shell of Ca is wide enough to take in part of the neighbours' states, so its weight at the Fermi level can be too high."], "values": {"filled_shells": {"Ag 4d": {"electrons_per_atom": 9.9, "centre_eV": -4.99, "lower_mark_eV": -5.1, "upper_mark_eV": -4.8}, "Ga 4s": {"electrons_per_atom": 1.7, "centre_eV": -5.66, "lower_mark_eV": -6.6, "upper_mark_eV": -2.7}, "Ga 4p": {"electrons_per_atom": 3.5, "centre_eV": -1.16, "lower_mark_eV": -3.6, "upper_mark_eV": -0.3}}, "states_at_the_fermi_level_per_eV_per_atom": 0.58, "mean_states_per_eV_per_atom_in_ranges_from_the_fermi_level": {"−1.5 to 0 eV": 0.56, "−0.3 to 0 eV": 0.5, "0 to 0.3 eV": 0.45, "0 to 1.5 eV": 0.61}, "shares_at_the_fermi_level_percent": {"Ca 3d": 48, "Ga 4p": 23, "Ag 4d": 2, "Ga 4s": 1, "the rest": 26}, "states_at_the_fermi_level_per_eV_per_atom_of_its_element": {"Ca 3d": 0.48, "Ag 4d": 0.036, "Ga 4s": 0.028, "Ga 4p": 0.94}}, "structure": {"cell": {"a": 5.186, "c": 25.266}, "sites": [["Ca", "6c", 0, 0, 0.1243], ["Ca", "6c", 0, 0, 0.3747], ["Ag", "6c", 0, 0, 0.2517], ["Ga", "3a", 0, 0, 0]], "relaxed_in": "r²SCAN", "starting_structure": "a calculated one from the Alexandria database"}, "ground_state": {"method": "r²SCAN", "program": "our DFT code", "energy_above_hull_meV_per_atom": 55, "magnetic_order": "none"}, "notes_on_the_results": {"notes": ["Within 1.5 eV of the Fermi level the density of states, per eV and atom and averaged over about 0.1 eV, is highest (0.96) at −0.45 eV. It stays above half of that from −0.78 to −0.18 eV. Within 1.5 eV of the Fermi level it is lowest (0.28) at −1.40 eV."]}, "run_times": {"this_property": ["Our DFT code, r²SCAN single point with density of states, 2 runs (7 atoms, 8×8×8 k-mesh, 15×15×15 k-mesh for the density of states): 22 to 35 s each on 16 vCPUs.", "Of these, the runs added for the analysis of the shells (methods run: r²SCAN) used 9.3 vCPU-minutes.", "Of these, the runs added for the analysis of the Fermi level (methods run: r²SCAN) used 5.9 vCPU-minutes.", "A calculation may also rest on runs that weren't added for it."]}}